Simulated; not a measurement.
{"series": "On α-AlF₃(01-12) at its fivefold site, a reagent hands one NMe₂ to one Al atom, and leaves with one of the surface's halogen atoms", "what_changes": "the reagent", "about": "These values are gathered from the members' own records, and the series may have further members that aren't given here. A pair of members is compared in the methods that have both. The methods disagree on it if two put it in opposite orders, each by more than any stated margin, and it's otherwise too close to tell if one is within that margin. Signs are counted likewise. A percentage is null where the mean size is within the margin. Agreement between methods doesn't show that they're right.", "quantities": [{"quantity": "the adsorption energy, in eV", "methods_and_checks": ["A model of a step in thermal atomic layer etching. Materials and reagents are varied systematically, so this pair needn't be a known or workable etch. A star marks what is bound to the surface. Each gas is the one written molecule, though some would condense or form dimers, as those of Al and Ga do strongly. Plane-wave PAW DFT on slabs in the DFT code, with no zero-point terms. A learned potential proposed the structures, r²SCAN+rVV10 converged them, and any other method is a single point on those. This sort missed our check against the temperatures at which chlorosilanes begin to exchange Cl for F on fluoride powders, which tests only an order. Over 14 cases, the path's highest point over the free reagent in r²SCAN+rVV10 put 16 of 22 like pairs (73%) in the measured order, where the mark was 75% and chance gives 50%. No other reagent or sort of surface was tested. Si(CH₃)₄, which doesn't react, lay above SiCl₄ on 5 of the 5 fluorides that have both values, where the mark was 5 of 6. No single step's measured barrier was found. RPBE has no dispersion term, so can put a state that dispersion binds, as it does a large adsorbed molecule, far too high. The methods' agreement is therefore also counted without it. A search with twice the effort and another seed led DFT to a highest saddle or a product over 0.1 eV lower in 8 of 28 repeated cases (by up to 1.19 eV), and to another sort of outcome in 3. On bare oxides alone, it found a lower one in 4 of 7. "], "members": [{"member": "Ga(NMe₂)₃", "note": "F* + Ga(NMe₂)₃ → NMe₂* + GaF(NMe₂)₂. NMe₂ is dimethylamide. The gas is bound as an adduct, by its Ga to the surface's F. Its own record lists a doubt.", "r²SCAN+rVV10": -3.5, "HSE06-D3(BJ)": -3.15, "rev-vdW-DF2": -2.87, "RPBE": -0.49}, {"member": "Si(CH₃)₃(NMe₂)", "note": "F* + Si(CH₃)₃(NMe₂) → NMe₂* + SiF(CH₃)₃. NMe₂ is dimethylamide. Its own record lists a doubt.", "r²SCAN+rVV10": -1.56, "HSE06-D3(BJ)": -1.34, "rev-vdW-DF2": -1.19, "RPBE": 0.55, "ωB97M-V": -1.56}], "agreement": {"margin": 0.03, "all methods but RPBE": {"on_each_member's_sign": {"agree": 2, "disagree": 0}, "on_each_pair's_order": {"agree": 1, "disagree": 0}}, "all methods": {"on_each_member's_sign": {"agree": 1, "disagree": 1}, "on_each_pair's_order": {"agree": 1, "disagree": 0}}, "HSE06-D3(BJ) against r²SCAN+rVV10": {"on_each_member's_sign": {"agree": 2, "disagree": 0}, "on_each_pair's_order": {"agree": 1, "disagree": 0}, "mean_difference": 0.285, "mean_absolute_difference_as_percent_of_the_mean_size": 11.3, "mean_absolute_difference_in_changes_between_members_as_percent_of_their_mean_size": 6.7}, "rev-vdW-DF2 against r²SCAN+rVV10": {"on_each_member's_sign": {"agree": 2, "disagree": 0}, "on_each_pair's_order": {"agree": 1, "disagree": 0}, "mean_difference": 0.5, "mean_absolute_difference_as_percent_of_the_mean_size": 19.8, "mean_absolute_difference_in_changes_between_members_as_percent_of_their_mean_size": 13.4}, "RPBE against r²SCAN+rVV10": {"on_each_member's_sign": {"agree": 1, "disagree": 1}, "on_each_pair's_order": {"agree": 1, "disagree": 0}, "mean_difference": 2.56, "mean_absolute_difference_as_percent_of_the_mean_size": 101.2, "mean_absolute_difference_in_changes_between_members_as_percent_of_their_mean_size": 46.4}}}, {"quantity": "the reaction energy, in eV", "methods_and_checks": ["A model of a step in thermal atomic layer etching. Materials and reagents are varied systematically, so this pair needn't be a known or workable etch. A star marks what is bound to the surface. Each gas is the one written molecule, though some would condense or form dimers, as those of Al and Ga do strongly. Plane-wave PAW DFT on slabs in the DFT code, with no zero-point terms. A learned potential proposed the structures, r²SCAN+rVV10 converged them, and any other method is a single point on those. This sort missed our check against the temperatures at which chlorosilanes begin to exchange Cl for F on fluoride powders, which tests only an order. Over 14 cases, the path's highest point over the free reagent in r²SCAN+rVV10 put 16 of 22 like pairs (73%) in the measured order, where the mark was 75% and chance gives 50%. No other reagent or sort of surface was tested. Si(CH₃)₄, which doesn't react, lay above SiCl₄ on 5 of the 5 fluorides that have both values, where the mark was 5 of 6. No single step's measured barrier was found. RPBE has no dispersion term, so can put a state that dispersion binds, as it does a large adsorbed molecule, far too high. The methods' agreement is therefore also counted without it. A search with twice the effort and another seed led DFT to a highest saddle or a product over 0.1 eV lower in 8 of 28 repeated cases (by up to 1.19 eV), and to another sort of outcome in 3. On bare oxides alone, it found a lower one in 4 of 7. "], "members": [{"member": "Ga(NMe₂)₃", "note": "F* + Ga(NMe₂)₃ → NMe₂* + GaF(NMe₂)₂. NMe₂ is dimethylamide. The surface after is in the lowest form that was found with the ligand on that atom, and not the path's own. Its own record lists a doubt.", "r²SCAN+rVV10": 0.49, "rev-vdW-DF2": 0.47, "RPBE": 0.94, "HSE06-D3(BJ)": 0.54, "ωB97M-V": 0.43}, {"member": "Si(CH₃)₃(NMe₂)", "note": "F* + Si(CH₃)₃(NMe₂) → NMe₂* + SiF(CH₃)₃. NMe₂ is dimethylamide. The surface after is in the lowest form that was found with the ligand on that atom, and not the path's own. Its own record lists a doubt.", "r²SCAN+rVV10": 0.11, "rev-vdW-DF2": 0.14, "RPBE": 0.64, "HSE06-D3(BJ)": 0.2, "ωB97M-V": 0.07}], "agreement": {"margin": 0.03, "all methods but RPBE": {"on_each_member's_sign": {"agree": 2, "disagree": 0}, "on_each_pair's_order": {"agree": 1, "disagree": 0}}, "all methods": {"on_each_member's_sign": {"agree": 2, "disagree": 0}, "on_each_pair's_order": {"agree": 1, "disagree": 0}}, "rev-vdW-DF2 against r²SCAN+rVV10": {"on_each_member's_sign": {"agree": 2, "disagree": 0}, "on_each_pair's_order": {"agree": 1, "disagree": 0}, "mean_difference": 0.005, "mean_absolute_difference_as_percent_of_the_mean_size": 8.3, "mean_absolute_difference_in_changes_between_members_as_percent_of_their_mean_size": 13.2}, "HSE06-D3(BJ) against r²SCAN+rVV10": {"on_each_member's_sign": {"agree": 2, "disagree": 0}, "on_each_pair's_order": {"agree": 1, "disagree": 0}, "mean_difference": 0.07, "mean_absolute_difference_as_percent_of_the_mean_size": 23.3, "mean_absolute_difference_in_changes_between_members_as_percent_of_their_mean_size": 10.5}, "ωB97M-V against r²SCAN+rVV10": {"on_each_member's_sign": {"agree": 2, "disagree": 0}, "on_each_pair's_order": {"agree": 1, "disagree": 0}, "mean_difference": -0.05, "mean_absolute_difference_as_percent_of_the_mean_size": 16.7, "mean_absolute_difference_in_changes_between_members_as_percent_of_their_mean_size": 5.3}, "RPBE against r²SCAN+rVV10": {"on_each_member's_sign": {"agree": 2, "disagree": 0}, "on_each_pair's_order": {"agree": 1, "disagree": 0}, "mean_difference": 0.49, "mean_absolute_difference_as_percent_of_the_mean_size": 163.3, "mean_absolute_difference_in_changes_between_members_as_percent_of_their_mean_size": 21.1}}}]}